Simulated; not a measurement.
{"formula": "Rb3Mn2I8", "space_group": "R-3m", "property": "relaxed structure and formation energy", "method": {"name": "r²SCAN+U+rVV10 (U = 1.7 eV on Mn)", "program": "dft", "known_error": "On oxides and halides with a U in our tests, it missed measured formation enthalpies by 0.03 eV per atom and volumes by 2% on average. Its competing phases and elements may have used any of our builds. Put on one zero, their energies agreed within 0.13 meV per atom in nine of ten, but about one magnetic run in fifty ended in another state."}, "notes": ["A learned potential took the relaxation's first steps, and DFT finished it. No distortion of lower symmetry was looked for, except any that an order of spins or orbitals brings, so the crystal may be unstable against one.", "The values with spin–orbit coupling rest on a further run, with no atom moved and the spins started along c. All the others leave it out.", "The hull is built from a list of measured and predicted phases of these elements, in the same method. Most of those were relaxed by a learned potential and then loosely by DFT, which in a few left the potential's cell as it was.", "The energies of the metals with a U, and of O₂, F₂ and Cl₂, each have a shift that is fitted to measured formation enthalpies.", "The states at the Fermi level are averaged over about 0.1 eV.", "A label such as Rb1 counts that element's sites, in the structure's order.", "The formation energy is relative to bcc Rb, Mn's fitted energy and solid I₂.", "Our list of phases has no other structure of this formula, so none was compared.", "r²SCAN+U+rVV10 can choose the wrong magnetic order, or give one to a crystal that really has none."], "caution": "Some of these results are doubtful; see the notes after them.", "structure": {"cell": {"a": 7.993, "c": 30.968}, "sites": [["Rb", "3a", 0, 0, 0], ["Rb", "6c", 0, 0, 0.2037], ["Mn", "6c", 0, 0, 0.4019], ["I", "6c", 0, 0, 0.3165], ["I", "18h", 0.1584, 0.8416, 0.1043]], "relaxed_in": "r²SCAN+U+rVV10 (U = 1.7 eV on Mn)", "before_relaxation": {"source": "a calculated one from the Alexandria database", "space_group": "R-3m", "cell": {"a": 8.192, "c": 31.625}, "sites": [["Rb", "3a", 0, 0, 0], ["Rb", "6c", 0, 0, 0.2072], ["Mn", "6c", 0, 0, 0.4051], ["I", "6c", 0, 0, 0.3221], ["I", "18h", 0.1606, 0.8394, 0.1029]]}}, "values": {"formation_energy_eV_per_atom": -1.111, "energy_above_hull_meV_per_atom": 82, "band_gap_eV": 0.0, "states_at_fermi_level_per_eV_per_atom": 0.53, "unenhanced_sommerfeld_coefficient_mJ_per_K2_per_mol_of_atoms": 1.24, "density_g_per_cm3": 4.02, "volume_Å3_per_atom": 43.94, "magnetic_order": "ferromagnetic", "kind_of_order_is_decided_in_this_method": false, "net_moment_μB_per_formula_unit": 9.0, "formation_energy_with_spin_orbit_eV_per_atom": -1.104, "band_gap_with_spin_orbit_eV": 0.0, "states_at_fermi_level_with_spin_orbit_per_eV_per_atom": 0.41, "dimensions_of_bonding": 3, "is_polar": false, "nearest_neighbours_Å": {"Mn–I": 2.64, "Rb–I": 3.49}, "neighbours": {"Rb1": "12 I (6 at 3.90 and 6 at 4.64 Å) [distorted RbI₁₂ icosahedron]", "Rb2": "10 I (1 at 3.49, 3 at 3.78 and 6 at 4.07 Å)", "Mn": "4 I (1 at 2.64 and 3 at 2.66 Å) [MnI₄ tetrahedron, angles 104 to 115°]", "I1": "1 Mn at 2.64 Å and 4 Rb (1 at 3.49 and 3 at 4.64 Å)", "I2": "1 Mn at 2.66 Å and 4 Rb (1 at 3.78, 1 at 3.90 and 2 at 4.07 Å)"}, "lowest_mixture_of_other_formulas": [{"formula": "Rb2MnI4", "space_group": "P2_1", "share_of_atoms": 0.673, "formation_energy_eV_per_atom": -1.347, "structure_is_by_analogy": true}, {"formula": "MnI2", "space_group": "P-3m1", "share_of_atoms": 0.173, "formation_energy_eV_per_atom": -0.848, "structure_is_from": "the Materials Project"}, {"formula": "RbI3", "space_group": "Pnma", "share_of_atoms": 0.154, "formation_energy_eV_per_atom": -0.905, "structure_is_from": "the Materials Project"}], "energy_above_that_mixture_meV_per_atom": 82}, "notes_on_the_results": {"notes": ["Another state ties with parallel spins, which are shown by convention.", "The magnetic order is undecided, since the lowest states are too close to rank with confidence.", "Occupations of the d shells' natural orbitals, out of 1 for each spin, with U = 1.7 eV on Mn: Mn, majority 1.00 × 3, 0.97 × 2 and minority 0.10 × 2, 0.08, 0.04 × 2.", "The electrons with a U may settle in several states, and this is the lowest that a search found in this cell.", "The crystal comes out as a metal with its U, which suits insulators: a U favours moments, and an order of charges or orbitals that would open a gap can be missed."]}, "run_times": {"relaxation_and_ground_state": ["The learned potential PET-OMat, first guess at the structure, which DFT may not use (13 atoms): 7 s on 4 vCPUs (AMD EPYC).", "r²SCAN+U+rVV10 single point, 4 runs (13 atoms, spin-polarised): from 18 s (16 k-points, light settings) to 26 s (25 k-points) on 4 vCPUs (Intel Xeon), summing to 86 s.", "r²SCAN+U+rVV10 single point, 13 runs (spin-polarised, light settings): from 11 s (13 atoms, 49 k-points) to 84 s (26 atoms, 54 k-points) on 16 vCPUs (Intel Xeon), summing to 6.5 min.", "r²SCAN+U+rVV10 search for the lowest filling of the orbitals, 2 runs (13 atoms, spin-polarised, light settings): 52 s (2×2×2 k-mesh) and 1.7 min (4 k-points) on 4 vCPUs (Intel Xeon).", "r²SCAN+U+rVV10 relaxation, 3 runs (spin-polarised): from 25 s (13 atoms, 108 k-points, 6 steps) to 1.8 min (26 atoms, 98 k-points, 2 steps) on 16 vCPUs (Intel Xeon), summing to 2.7 min.", "r²SCAN+U+rVV10 single point with band energies, 2 runs (13 atoms, 196 k-points, spin-polarised): 25 s (bands at 16 k-points) and 55 s (bands at 68 k-points) on 16 vCPUs (Intel Xeon).", "r²SCAN+U+rVV10 single point with density of states (13 atoms, 49 k-points, 392-point k-mesh for the density of states, spin-polarised): 26 s on 16 vCPUs (Intel Xeon).", "r²SCAN+U+rVV10+SOC single point with density of states (13 atoms, 49 k-points, 392-point k-mesh for the density of states): 85 s on 16 vCPUs (Intel Xeon).", "Together these used 3.6 vCPU-hours."]}}